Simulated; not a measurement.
{"formula": "YNiGe3", "space_group": "Cmmm", "property": "sound speeds, the Debye temperature, and rough estimates of the thermal conductivity", "method": {"name": "Christoffel's equation for sound, starting from the crystal as relaxed in LDA", "program": "dft", "run_in": "LDA", "by_quantity": ["Debye temperature, longitudinal speed of sound, transverse speed of sound: LDA, from the elastic constants"], "in_general": "The elastic constants, from strained cells in the ground state's own method, give the speeds and the Debye temperature. Cahill's model gives the conductivity of a glass, and Slack's formula a rough one for the crystal, with no scattering calculated and the anharmonicity guessed from Poisson's ratio. In our test on 51 measured crystals, with r²SCAN's elastic constants, Slack's was typically off by a factor of 2.6, either way. The ground state's own program gives the stresses. Our own scripts fit the elastic constants to them, and apply the published formulas."}, "caution": "Some of these results are doubtful; see the notes after them.", "values": {"longitudinal_sound_speed_of_a_polycrystal_in_km/s": 5.46, "shear_sound_speed_of_a_polycrystal_in_km/s": 3.19, "Debye_mean_of_the_sound_speeds_in_km/s": 3.53, "highest_sound_speed_in_any_direction_in_km/s": 6.22, "lowest_sound_speed_in_any_direction_in_km/s": 2.91, "acoustic_impedance_of_a_polycrystal_in_MRayl": 38.9, "Debye_temperature_from_the_elastic_constants_in_K": 408, "least_lattice_thermal_conductivity_at_300_K_by_Cahill's_model_in_W/(m_K)": 0.89, "lattice_thermal_conductivity_at_300_K_by_Slack's_formula_in_W/(m_K)": null}, "structure": {"cell": {"a": 4.015, "b": 21.222, "c": 3.999}, "sites": [["Y", "4i", 0, 0.169, 0], ["Ni", "4j", 0, 0.3894, 0.5], ["Ge", "4i", 0, 0.4426, 0], ["Ge", "4j", 0, 0.0576, 0.5], ["Ge", "4j", 0, 0.2835, 0.5]], "relaxed_in": "LDA", "starting_structure": "a calculated one from the Materials Project"}, "notes_on_the_results": {"notes": ["Sound, from the elastic constants by the DFT code's LDA: in a polycrystal 5.46 km/s lengthwise and 3.19 in shear, from a bulk modulus of 116 GPa, a shear modulus of 72.6 GPa and a density of 7.12 g/cm³. Its acoustic impedance is 38.9 MRayl.", "The three waves' speeds in km/s are 5.39, 3.30 and 3.07 along a; 6.22, 3.30 and 2.91 along b; 5.23, 3.07 and 2.91 along c. Over all directions they range from 2.91 to 6.22.", "Debye temperature: 408 K, from a mean speed of 3.53 km/s, which is over the single crystal's directions and weights the slowest waves most.", "Cahill's model gives 0.89 W/(m K) at 300 K for the conductivity that its lattice would have as a glass, which is roughly the least that it could have.", "In LDA it is a metal, whose electrons carry and scatter heat, so Slack's estimate is left out.", "A strain moves atoms by up to 0.11 Å, so a constant may depend on the strain's size."]}, "run_times": {"this_calculation": ["LDA relaxation in a fixed cell for the elastic constants, 15 runs (10 atoms, 4,352 k-points): from 97 s (5 steps) to 8.8 min (7 steps) on 16 vCPUs, summing to 64 min.", "LDA single point for the elastic constants (10 atoms, 4,352 k-points): 23 s on 16 vCPUs (AMD EPYC).", "Together these used 17 vCPU-hours."]}}